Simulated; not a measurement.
{"formula": "Ag5IO6", "space_group": "R-3c", "property": "relaxed structure and ground state", "method": {"name": "rev-vdW-DF2", "program": "VASP 6.6.1", "in_general": "The crystal is relaxed with density functional theory in VASP, a plane-wave PAW code, using rev-vdW-DF2, a nonlocal van der Waals functional, with spin. DFT starts from a learned potential's guess (PET-MAD or PET-OMat) where that lies near the starting structure, and from the starting structure too where the guess goes far. A few collinear magnetic orders are tried wherever a moment survives, and the relaxation keeps the starting symmetry unless such an order lowers it. All this is at 0 K, for perfectly ordered crystals, without zero-point energy, spin–orbit coupling or a Hubbard U. VASP gives the energies, forces and stresses, and our own optimiser moves the atoms and the cell, with the stress corrected for the finite cutoff."}, "structure": {"cell": {"a": 5.905, "c": 32.838}, "sites": [["Ag", "12c", 0, 0, 0.1472], ["Ag", "18e", 0.297, 0, 0.25], ["I", "6b", 0, 0, 0], ["O", "36f", 0.0597, 0.2952, 0.4665]], "relaxed_in": "rev-vdW-DF2", "starting_structure": "a measured one from the Crystallography Open Database", "before_relaxation": {"space_group": "R-3c", "cell": {"a": 5.937, "c": 32.147}, "sites": [["Ag", "12c", 0, 0, 0.1555], ["Ag", "18e", 0.3046, 0, 0.25], ["I", "6b", 0, 0, 0], ["O", "36f", 0.033, 0.2779, 0.4659]]}}, "values": {"volume_Å3_per_atom": 13.77, "density_g_per_cm3": 7.66, "formation_energy_eV_per_atom": -0.241, "band_gap_eV": 0.09, "least_direct_gap_eV": 0.12, "magnetic_order": "none"}, "measured": ["Measured at an unlisted temperature: a = 5.937 Å and c = 32.147 Å (Kovalevskiy and Jansen, Zeitschrift für anorganische und allgemeine Chemie, 2006; COD 1509923). The relaxed volume is 1.1% larger. In the measured cell, the relaxed fractional coordinates put every atom within 0.27 Å of its measured place."], "notes_on_the_results": {"notes": ["Relaxed Ag₅IO₆: space group R-3c, 24 atoms in the primitive cell, 13.77 Å³ per atom, 7.66 g/cm³", "Neighbours: Ag1 has 6 O (3 at 2.48 and 3 at 2.63 Å) and 3 Ag at 2.96 Å. Ag2 has 6 O (2 at 2.18, 2 at 2.80 and 2 at 2.82 Å, the nearest two 161° apart) and 4 Ag (2 at 2.96 and 2 at 3.04 Å). I has 6 O at 1.94 Å [IO₆ octahedron]. O has 1 I at 1.94 Å and 5 Ag (1 at 2.18 and 4 at 2.48 to 2.82 Å).", "DFT ends in this structure both from the starting structure and from a learned potential's guess.", "Formation energy: −0.241 eV per atom, from fcc Ag (space group Fm-3m), solid I₂ (space group Cmce) and O₂ molecules.", "Magnetism: no moments. No lower state came from starting with parallel or opposed spins.", "Band gap (rev-vdW-DF2): 0.09 eV, indirect, from a point near k = (0.02, 0.34, 0.14) to Γ. The least direct gap is 0.12 eV, at Γ. Here k is in the reciprocal axes of the conventional cell."]}, "run_times": {"this_calculation": ["VASP, rev-vdW-DF2 single point, 11 runs: from 66 s (24 atoms, 49 k-points, light settings) to 8.7 min (48 atoms, 25 k-points, spin-polarised, light settings) on 32 vCPUs, summing to 29 min.", "The learned potential PET-OMat, finite-difference Hessian to precondition DFT's relaxation, 2 runs (24 atoms): 8 to 9 s each on 4 vCPUs (Intel Xeon).", "VASP, rev-vdW-DF2 relaxation, 2 runs (24 atoms): 6.5 min (64 k-points, 4 steps) and 12 min (32 k-points, 7 steps) on 32 vCPUs.", "VASP, rev-vdW-DF2 single point with band energies (24 atoms, 196 k-points, bands at 97 k-points): 9.5 min on 32 vCPUs (AMD EPYC).", "Together these used 31 vCPU-hours."]}}